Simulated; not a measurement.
{"formula": "K2BaV3F12", "space_group": "C2/m", "property": "band gap", "method": {"name": "HSE06, without phonons or spin–orbit coupling", "program": "dft", "known_error": "In our tests HSE06 and r²SCAN disagreed on which magnets are half-metals, as on Co₂MnSi and Co₂FeSi, and we have no test of one spin's gap against measurement."}, "notes": ["HSE06 exaggerates a metal's splitting of the spins, and can make a half-metal of one that really has no such gap, or no moments.", "The calculation keeps the crystal's symmetry, so it could miss a gap that needs orbitals or charges to order, or atoms to pair.", "The remaining notes are on the crystal's structure and ground state.", "r²SCAN+U can choose the wrong magnetic order, or give one to a crystal that really has none.", "With a U, an order of the d orbitals can distort a crystal far more than it really does."], "caution": "The crystal's structure or ground state is in some doubt; see the notes after the results.", "values": {"band_gap_eV": 0.0, "gap_of_one_spin_eV": 7.93, "sizes_of_the_largest_moments_within_atomic_spheres_μB": {"V": 1.89}}, "structure": {"cell": {"a": 13.027, "b": 7.462, "c": 7.068, "beta": 122.3}, "sites": [["K", "4i", 0.3436, 0, 0.1266], ["Ba", "2a", 0, 0, 0], ["V", "2c", 0, 0, 0.5], ["V", "4f", 0.25, 0.25, 0.5], ["F", "4i", 0.1283, 0, 0.8003], ["F", "4i", 0.3046, 0, 0.5259], ["F", "8j", 0.0771, 0.1826, 0.4145], ["F", "8j", 0.1831, 0.2345, 0.1739]], "relaxed_in": "r²SCAN+U (U = 1 eV on V)", "starting_structure": "a calculated one from the Alexandria database"}, "ground_state": {"method": "r²SCAN+U", "program": "dft", "energy_above_hull_meV_per_atom": 33, "band_gap_eV": 0.0, "magnetic_order": "ferromagnetic", "kind_of_order_is_decided_in_this_method": false}, "notes_on_the_results": {"notes": ["The bands touch, cross or nearly do, so any gap is under 0.05 eV.", "The band edges aren't followed once the gap has closed, so how far the bands overlap or have crossed is unknown.", "It is a half-metal in HSE06: the minority spin has a gap of 7.93 eV, with the Fermi level about 6.0 eV above the gap's lower edge.", "In r²SCAN+U it is a half-metal too.", "The remaining notes are on the crystal's structure and ground state.", "The crystal's relaxation moved far from the starting structure.", "The crystal's relaxation began in space group R-3m with 18 atoms in the primitive cell, and didn't keep that symmetry.", "The magnetic order is undecided, since the lowest states are too close to rank with confidence.", "The ground state's Fermi level lies about 0.3 eV above a gap of about 0.6 eV, with 1 electron between them for every 18 atoms, and about 0.3 eV below a gap of about 1.1 eV, with 2 holes between them for every 18 atoms.", "The crystal comes out as a metal with its U, which suits insulators: a U favours moments, and an order of charges or orbitals that would open a gap can be missed."]}, "run_times": {"this_property": ["HSE06 single point with band energies, 2 runs (18 atoms, 48 k-points, bands at 7 k-points, spin-polarised): 1.9 min each on 16 vCPUs (Intel Xeon).", "PBEsol+U single point, 2 runs (18 atoms, 2×2×2 k-mesh, spin-polarised): 9 to 10 s each on 4 vCPUs (Intel Xeon).", "PBEsol+U search for the lowest filling of the orbitals (18 atoms, 2×2×2 k-mesh, spin-polarised, light settings): 2.9 min on 4 vCPUs (Intel Xeon).", "Together these used 72 vCPU-minutes."]}}